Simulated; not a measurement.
{"formula": "Rh3Al", "space_group": "P6_3/mmc", "property": "electric field gradients and quadrupole couplings", "method": {"name": "r²SCAN", "program": "dft", "known_error": "In our tests on 74 crystals, 83 quadrupole couplings of various elements lay typically 10% from the measured ones, and within 25% four times in five, though small ones can be far off."}, "notes": ["The gradients are for atoms at rest. Vzz is the tensor's principal value of largest size."], "caution": "Some of these results are doubtful; see the notes after them.", "values": {"sites": {"Rh": {"Vzz_1e21_V_per_m2": 1.46, "asymmetry": 0.03}, "Al": {"Vzz_1e21_V_per_m2": 0.0}}}, "structure": {"cell": {"a": 5.4, "c": 4.33}, "sites": [["Rh", "6h", 0.8327, 0.6654, 0.25], ["Al", "2c", "1/3", "2/3", 0.25]], "relaxed_in": "r²SCAN", "starting_structure": "a calculated one from the Open Quantum Materials Database"}, "ground_state": {"method": "r²SCAN", "program": "dft", "energy_above_hull_meV_per_atom": 82, "magnetic_order": "none"}, "notes_on_the_results": {"notes": ["At Al, Vzz is under 0.005 in size, and is counted as zero.", "At Rh, a coarser mesh of k-points may change the gradient by up to a quarter, or by 0.04 × 10²¹ V/m² where it is small.", "The remaining notes are on the crystal's structure and ground state.", "Another structure of this formula, one built by analogy with a form of Rh₃Ga, in space group I4/mmm, lies 15 meV per atom below the crystal."]}, "run_times": {"this_property": ["r²SCAN single point with electric field gradients (8 atoms, 4,275 k-points): 11 s on 16 vCPUs (Intel Xeon).", "r²SCAN single point with electric field gradients (8 atoms, 2,160 k-points): 20 s on 4 vCPUs (Intel Xeon).", "Together these used 4.3 vCPU-minutes."]}}